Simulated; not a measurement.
{"formula": "MnZrSe4", "space_group": "P2/m", "property": "one free layer's structure and bands, and the energy to peel it off the crystal", "method": {"name": "r²SCAN+rVV10", "program": "dft", "known_error": "Layers with moments or a Hubbard U are all but untested against measurement, and in our tests of r²SCAN+rVV10 on others its exfoliation energies lay within the wide scatter of measurements for three crystals and 35% under the one measurement for a fourth, and of gapless layers only graphene has been compared, whose work function it put 0.3 eV too low."}, "notes": ["The layer's values leave out spin–orbit coupling.", "The free layer keeps the order of spins that it has within the crystal, and no other was tried.", "r²SCAN can give a metal moments that the real one lacks, so the layer's may be false, and so may the bands that it has with them.", "The shortest contact between the crystal's layers is Se–Se.", "The layer was relaxed with about 14 Å of vacuum between its images, keeping its symmetry, and wasn't tested for distortions or unstable vibrations. Its cell is converged to about 0.3% by its stress, with any steps made between relaxations in fixed cells.", "The space group and the ground state are the bulk crystal's, as are the sizes of the errors in the later notes, though their warnings about the method hold for the layer too.", "The remaining notes are on the crystal's structure and ground state.", "r²SCAN+rVV10 can give a metal moments that are too large, or that the real one lacks, and can choose the wrong order."], "caution": "The crystal's structure or ground state is in some doubt; see the notes after the results.", "values": {"exfoliation_energy_meV_per_Å2": 20.2, "exfoliation_energy_meV_per_atom": 78, "layer_band_gap_eV": 0.0, "layer_work_function_eV": 5.5, "layer_magnetic_order": "antiferromagnetic", "layer_thickness_between_outermost_nuclei_Å": 3.12, "layer_strain_when_freed_percent": {"least": -0.2, "greatest": -0.1}, "layer_spacing_in_the_crystal_Å": 6.05, "shortest_contact_between_layers_Å": 3.66}, "structure": {"free_layer": {"layer_group_in_its_standard_setting": "p2/m11", "cell": {"a": 3.678, "b": 12.548, "gamma": 90.0}, "columns": ["element", "x", "y", "height_Å", "moment_within_its_sphere_μB"], "atoms": [["Mn", 0.0, 0.0, 0.0, -3.26], ["Mn", 0.0, 0.5, 0.0, 3.26], ["Zr", 0.5, 0.25, 0.0, 0.0], ["Zr", 0.5, 0.75, 0.0, 0.0], ["Se", 0.0, 0.1585, -1.559, 0.04], ["Se", 0.0, 0.6585, -1.559, -0.04], ["Se", 0.5, 0.4283, -1.469, -0.1], ["Se", 0.5, 0.9283, -1.469, 0.1], ["Se", 0.5, 0.0717, 1.469, 0.1], ["Se", 0.5, 0.5717, 1.469, -0.1], ["Se", 0.0, 0.3415, 1.559, -0.04], ["Se", 0.0, 0.8415, 1.559, 0.04]], "relaxed_in": "r²SCAN+rVV10"}, "bulk_crystal": {"cell": {"a": 6.282, "b": 3.687, "c": 6.054, "beta": 90.74}, "sites": [["Mn", "1a", 0, 0, 0], ["Zr", "1e", 0.5, 0.5, 0], ["Se", "2m", 0.315, 0, 0.7414], ["Se", "2n", 0.1468, 0.5, 0.2411]], "relaxed_in": "r²SCAN+rVV10", "starting_structure": "a calculated one from the Alexandria database"}}, "ground_state": {"method": "r²SCAN+rVV10", "program": "dft", "energy_above_hull_meV_per_atom": 79, "magnetic_order": "antiferromagnetic", "kind_of_order_is_decided_in_this_method": false}, "notes_on_the_results": {"notes": ["The layer's bands touch or nearly do, so in this method any gap is under 0.05 eV.", "The cell given is the layer's magnetic one, with 2 times the area of its chemical cell.", "The remaining notes are on the crystal's structure and ground state.", "The magnetic order is undecided, since the lowest states are too close to rank with confidence.", "The ground state's bands, in r²SCAN+rVV10, touch or overlap only slightly, and that functional can close a real gap."]}, "run_times": {"this_property": ["r²SCAN+rVV10 single point, 12 runs (12 atoms, spin-polarised): from 17 s (75 k-points, cell with vacuum) to 97 s (825 k-points) on 16 vCPUs (AMD EPYC), summing to 11 min.", "r²SCAN+rVV10 relaxation in a fixed cell, 4 runs (12 atoms, 75 k-points, spin-polarised, cell with vacuum, 4 steps): 18 to 82 s each on 16 vCPUs, summing to 2.4 min.", "r²SCAN+rVV10 single point with band energies, 3 runs (12 atoms, 75 k-points, spin-polarised, cell with vacuum): from 25 s (bands at 30 k-points) to 45 s (bands at 112 k-points) on 16 vCPUs (AMD EPYC), summing to 98 s.", "Together these used 4.0 vCPU-hours."]}}